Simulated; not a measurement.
{"formula": "Ca3P2", "space_group": "P-3m1", "property": "spin–orbit splittings at the band edges", "method": {"name": "r²SCAN with spin–orbit coupling", "program": "dft", "known_error": "In our tests on 11 semiconductors with no atom heavier than tellurium, r²SCAN's split-off energies were typically 5% under the measured ones (in Carrier and Wei, arXiv:cond-mat/0403409), while its gaps are usually too narrow, and its spin splittings have had only one test against measurement (Sakano et al., arXiv:1205.3005)."}, "notes": ["The bands, and so the gap, were made self-consistent with spin–orbit coupling, with no atom moved.", "The crystal has an inversion, which with time reversal keeps every level twofold, so no band's spins are split.", "The remaining notes are on the crystal's structure and ground state.", "The gap in r²SCAN+rVV10 is typically 20 to 30% too narrow, by our tests."], "caution": "The crystal's structure or ground state is in some doubt; see the notes after the results.", "structure": {"cell": {"a": 4.674, "c": 6.906}, "sites": [["Ca", "1a", 0, 0, 0], ["Ca", "2d", "1/3", "2/3", 0.3379], ["P", "2d", "1/3", "2/3", 0.7716]], "relaxed_in": "r²SCAN+rVV10", "starting_structure": "a calculated one from the Open Quantum Materials Database"}, "values": {"r²SCAN_gap_without_the_coupling_eV": 1.58, "r²SCAN_gap_with_the_coupling_eV": 1.58, "valence_top_at": "Γ", "conduction_bottom_at": "K", "valence_spin_splitting_meV": 0, "valence_spin_splitting_coefficient_α_eV_Å": 0, "conduction_spin_splitting_meV": 0, "conduction_spin_splitting_coefficient_α_eV_Å": 0}, "ground_state": {"method": "r²SCAN+rVV10", "program": "dft", "energy_above_hull_meV_per_atom": 12, "magnetic_order": "none"}, "notes_on_the_results": {"notes": ["Without the coupling, neither edge is a threefold level that lies clear of the other bands, so no split-off energy is given.", "The remaining notes are on the crystal's structure and ground state.", "The crystal lies 12 meV per atom above another structure of this formula, one from OQMD in space group C2/m."]}, "run_times": {"this_property": ["r²SCAN single point, 2 runs (5 atoms): 5 s (100 k-points) and 9 s (384 k-points) on 4 vCPUs (AMD EPYC).", "r²SCAN single point with band energies, 2 runs (5 atoms, 100 k-points): 5 s (bands at 7 k-points) and 10 s (bands at 69 k-points) on 4 vCPUs (AMD EPYC).", "r²SCAN+SOC single point with band energies (5 atoms, 100 k-points, with a search for the band edges over many further k-points): 5 s on 16 vCPUs (AMD EPYC).", "Together these used 3.3 vCPU-minutes."]}}